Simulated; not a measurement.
{"formula": "Ba4Sb6O19", "space_group": "I23", "property": "point defect", "of": {"defect": "La on Ba's site"}, "method": {"name": "r²SCAN supercell at one k-point, searched from several starting structures in PBEsol, relaxed in VASP, given its energies by single points in our DFT code, corrected for its size, and set against HSE06's band edges", "program": "VASP 6.6.1 for the supercells' structures, with our DFT code for their energies, our DFT code for the band edges and the permittivity, and pydefect 0.10.1 for the correction", "known_error": "Twenty donors' levels were 0.15 eV from measured ones on average, but the seven deeper than 0.1 eV were 0.4 off and the worst 1.4; formation energies were 0.5 eV off for Schottky and Frenkel pairs, nearly all in halides, and a like calculation of neutral oxygen vacancies was 0.8 eV off. All those tests but the oxygen vacancies' had VASP's energies for the supercells, and not our DFT code's. The cells weren't relaxed again in our DFT code, which would usually change the energies only slightly."}, "notes": ["The remaining notes are on the crystal's structure and ground state.", "The gap in r²SCAN is typically 20 to 30% too narrow, by our tests."], "caution": "Some of these results are doubtful; see the notes after them.", "values": {"host_band_gap_eV": 2.78, "stable_charges": [1, 0], "further_charges_may_be_stable": true, "transition_levels": [{"charges": "+1/0", "above_valence_band_eV": 2.73, "below_conduction_band_eV": 0.05, "kind": "shallow donor"}], "formation_energy_with_fermi_level_at_valence_band_top_eV": {"+1": -1.36, "0": 1.37}, "formation_energy_with_fermi_level_in_mid_gap_eV": 0.03, "growth_for_these_energies": {"favours_the_defect": "most", "chemical_potentials_from_elements_at_0_K_eV": {"La": -6.59, "Ba": -4.03}, "in_equilibrium_with": ["solid BaSb₂O₆ from the Materials Project", "solid Ba₂Sb₂O₅ from the Materials Project", "solid Ba₂LaSbO₆ from the Materials Project"]}}, "structure": {"cell": {"a": 9.558}, "sites": [["Ba", "8c", 0.1518, 0.1518, 0.1518], ["Sb", "12e", 0.1596, 0.5, 0], ["O", "2a", 0, 0, 0], ["O", "12d", 0.363, 0, 0], ["O", "24f", 0.0179, 0.2907, 0.6575]], "relaxed_in": "r²SCAN", "starting_structure": "a calculated one from the Alexandria database"}, "ground_state": {"method": "r²SCAN", "program": "our DFT code", "energy_above_hull_meV_per_atom": 0, "magnetic_order": "none"}, "notes_on_the_results": {"notes": ["Charges from +1 to −1 were calculated, in a supercell of 58 atoms whose images lie 9.6 Å apart. There, at one k-point, VASP relaxed nine defect structures with PBEsol, and then, with r²SCAN, the best at each charge that the defect held. A relaxation stops, often at its first step in the second functional, once it is predicted to gain under 4 meV more in the first or 8 meV in the second, and that gain is counted. One that runs out of steps may have up to 50 meV left. The size correction (after Kumagai and Oba) uses a static permittivity of 10.2.", "Aligned by the mean electrostatic potential, HSE06's valence-band top lies 0.72 eV below r²SCAN's, and its conduction-band bottom 0.32 eV above r²SCAN's, whose gap is 1.74 eV with the supercell's settings. These values leave out spin–orbit coupling, which narrows the ground state's gap by 0.02 eV. Unless it is said below, a deep level stays put while those edges move, so its depth changes by that edge's shift.", "The formation energies and levels are from single points in our DFT code with r²SCAN, at the same k-point, on the structures that VASP relaxed: the perfect cell's and the defect's at charges of +1 and −1. The elements' energies are our DFT code's too, as the chemical potentials are. The structures, the spins, the orbitals that decide which states count and the band masses are VASP's. So are r²SCAN's own gap and band edges above.", "The level (+1/0) is shallow: no deeper state of its electron was found by a search that began in PBEsol, and a hydrogen-like model with a calculated band mass of 0.39 free-electron masses binds it by roughly 0.052 eV.", "At a charge of +1, it has 7 O at 2.14 to 2.84 Å, where Ba had 7 O at 2.51 to 2.88 Å.", "Where La has a partly filled d or f shell, its levels are less sure, since r²SCAN misplaces such a shell. At a charge of −1 each of the search's usual starting structures that settled in PBEsol left the extra electrons in its conduction band, which lies too low, or just below it, in an orbital that reaches far from the defect. In the perfect supercell, the best of nine other k-points puts the lowest empty level 1.06 eV higher than the usual one does. So four distorted starting structures were relaxed again at that k-point, whose total energies can't be set against the usual one's. The lowest structure that kept those electrons localised was relaxed in r²SCAN at the usual k-point, and kept them there too. Their orbital's largest share, 26%, is on one Sb.", "These numbers aren't settled, and are only for information. With the Fermi level at the valence-band top, the formation energy came out at 5.04 eV at a charge of −1.", "O₂ is taken as no richer than at 1000 K and 1 bar, and all else is at 0 K. With the Fermi level less than 1.36 eV above the valence-band top its energy is below zero, so it would form until it had pushed the Fermi level back.", "A DX centre isn't ruled out, since the search tried only a few distorted starting structures at a charge of −1. Only the nearest neighbours are listed, so longer bonds may be left out. HSE06 often makes so wide a gap too narrow, by a few tenths of an eV or, in the widest, by over 2 eV, so levels may lie further from one edge or both than is given, and one just inside the true gap may be missed. The edges' error also passes into the formation energies of charged states, and of those with a shallow or localised carrier."]}, "run_times": {"this_property": ["Our DFT code, HSE06 single point (29 atoms, 3×3×3 k-mesh): 60 s on 16 vCPUs (Intel Xeon).", "Our DFT code, r²SCAN single point with band energies (29 atoms, 4×4×4 k-mesh, bands at 4 k-points): 27 s on 4 vCPUs (Intel Xeon).", "Our DFT code, r²SCAN DFPT Γ-point phonons, permittivity and Born charges with their ground state (29 atoms, 32 k-points, 32-point k-mesh for the field's response in a reduced basis): 14 min on 16 vCPUs (Intel Xeon).", "pydefect, finite-size charge corrections, 13 runs: 2 to 5 s each on 4 vCPUs (AMD EPYC), summing to 42 s.", "Our DFT code, r²SCAN single point, 3 runs (58 atoms, 1 k-point): from 56 s to 69 s (charged cell) on 4 vCPUs (Intel Xeon), summing to 3.1 min.", "Its runs, timed or not, include those on the perfect crystal, and any on an element, but not those behind its hull of competing phases."]}}